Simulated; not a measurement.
{"series": "The ions of MH3(SiMe3), in the gas", "what_changes": "the central atom, M", "about": "These values are gathered from the members' own records, and the series may have further members that aren't given here. A pair of members is compared in the methods that have both. The methods disagree on it if two put it in opposite orders, each by more than any stated margin, and it's otherwise too close to tell if one is within that margin. Signs are counted likewise. A percentage is null where the mean size is within the margin. Agreement between methods doesn't show that they're right.", "quantities": [{"quantity": "the vertical ionisation energy, in eV", "methods_and_checks": ["Single points in PySCF, in a triple-zeta basis with diffuse functions (quadruple zeta for CCSD(T)), on ωB97X-D3(BJ) structures, with a shared spin–orbit shift and, unless the value is vertical, zero-point energy. A member may never have been made. The check that follows covers only the members that are marked as within it. On 58 measured vertical ionisation energies of main-group molecules (all closed-shell, and mostly halides, hydrides and organics), ωB97M-V is off by a mean of 0.14 eV (1.3%), which passes the limit of 3% that was set beforehand, as do its trends."], "members": [{"member": "SiH3(SiMe3)", "note": "It's within the check.", "ωB97M-V": 9.53, "PBE0-D3(BJ)": 9.33, "r²SCAN-D4": 9.24, "B2GP-PLYP-D3(BJ)": 9.47, "CCSD(T)": 9.61}, {"member": "GeH3(SiMe3)", "note": "It's within the check.", "ωB97M-V": 9.44, "PBE0-D3(BJ)": 9.27, "r²SCAN-D4": 9.19, "B2GP-PLYP-D3(BJ)": 9.42, "CCSD(T)": 9.55}, {"member": "SnH3(SiMe3)", "ωB97M-V": 9.14, "PBE0-D3(BJ)": 8.98, "r²SCAN-D4": 8.88, "B2GP-PLYP-D3(BJ)": 9.11, "CCSD(T)": 9.22}], "agreement": {"margin": 0.05, "all methods": {"on_each_member's_sign": {"agree": 3, "disagree": 0}, "on_each_pair's_order": {"agree": 2, "disagree": 0, "too_close_to_tell": 1}}, "PBE0-D3(BJ) against ωB97M-V": {"on_each_member's_sign": {"agree": 3, "disagree": 0}, "on_each_pair's_order": {"agree": 3, "disagree": 0}, "mean_difference": -0.177, "mean_absolute_difference_as_percent_of_the_mean_size": 1.9, "mean_absolute_difference_in_changes_between_members_as_percent_of_their_mean_size": 10.3}, "r²SCAN-D4 against ωB97M-V": {"on_each_member's_sign": {"agree": 3, "disagree": 0}, "on_each_pair's_order": {"agree": 2, "disagree": 0, "too_close_to_tell": 1}, "mean_difference": -0.267, "mean_absolute_difference_as_percent_of_the_mean_size": 2.8, "mean_absolute_difference_in_changes_between_members_as_percent_of_their_mean_size": 10.3}, "B2GP-PLYP-D3(BJ) against ωB97M-V": {"on_each_member's_sign": {"agree": 3, "disagree": 0}, "on_each_pair's_order": {"agree": 2, "disagree": 0, "too_close_to_tell": 1}, "mean_difference": -0.0367, "mean_absolute_difference_as_percent_of_the_mean_size": 0.4, "mean_absolute_difference_in_changes_between_members_as_percent_of_their_mean_size": 10.3}, "CCSD(T) against ωB97M-V": {"on_each_member's_sign": {"agree": 3, "disagree": 0}, "on_each_pair's_order": {"agree": 3, "disagree": 0}, "mean_difference": 0.09, "mean_absolute_difference_as_percent_of_the_mean_size": 1.0, "mean_absolute_difference_in_changes_between_members_as_percent_of_their_mean_size": 7.7}}}, {"quantity": "the adiabatic ionisation energy, in eV", "methods_and_checks": ["Single points in PySCF, in a triple-zeta basis with diffuse functions (quadruple zeta for CCSD(T)), on ωB97X-D3(BJ) structures, with a shared spin–orbit shift and, unless the value is vertical, zero-point energy. A member may never have been made. Each ion has the lowest form that any start reached. Other isomers weren't searched for, and may lie lower. The check that follows covers only the members that are marked as within it. On 34 measured adiabatic ionisation energies of main-group molecules (mostly small hydrides, halides and alkyls, and none of Ga, In, Sn or Zn), ωB97M-V is off by a mean of 0.16 eV (1.6%), which passes the limit of 3% that was set beforehand, as do its trends."], "members": [{"member": "SiH3(SiMe3)", "note": "It's within the check.", "ωB97M-V": 8.58, "PBE0-D3(BJ)": 8.41, "r²SCAN-D4": 8.34, "B2GP-PLYP-D3(BJ)": 8.48, "CCSD(T)": 8.63}, {"member": "GeH3(SiMe3)", "ωB97M-V": 8.46, "PBE0-D3(BJ)": 8.33, "r²SCAN-D4": 8.29, "B2GP-PLYP-D3(BJ)": 8.43, "CCSD(T)": 8.57}, {"member": "SnH3(SiMe3)", "ωB97M-V": 8.21, "PBE0-D3(BJ)": 8.07, "r²SCAN-D4": 8.01, "B2GP-PLYP-D3(BJ)": 8.17, "CCSD(T)": 8.29}], "agreement": {"margin": 0.05, "all methods": {"on_each_member's_sign": {"agree": 3, "disagree": 0}, "on_each_pair's_order": {"agree": 2, "disagree": 0, "too_close_to_tell": 1}}, "PBE0-D3(BJ) against ωB97M-V": {"on_each_member's_sign": {"agree": 3, "disagree": 0}, "on_each_pair's_order": {"agree": 3, "disagree": 0}, "mean_difference": -0.147, "mean_absolute_difference_as_percent_of_the_mean_size": 1.7, "mean_absolute_difference_in_changes_between_members_as_percent_of_their_mean_size": 10.8}, "r²SCAN-D4 against ωB97M-V": {"on_each_member's_sign": {"agree": 3, "disagree": 0}, "on_each_pair's_order": {"agree": 2, "disagree": 0, "too_close_to_tell": 1}, "mean_difference": -0.203, "mean_absolute_difference_as_percent_of_the_mean_size": 2.4, "mean_absolute_difference_in_changes_between_members_as_percent_of_their_mean_size": 18.9}, "B2GP-PLYP-D3(BJ) against ωB97M-V": {"on_each_member's_sign": {"agree": 3, "disagree": 0}, "on_each_pair's_order": {"agree": 2, "disagree": 0, "too_close_to_tell": 1}, "mean_difference": -0.0567, "mean_absolute_difference_as_percent_of_the_mean_size": 0.7, "mean_absolute_difference_in_changes_between_members_as_percent_of_their_mean_size": 18.9}, "CCSD(T) against ωB97M-V": {"on_each_member's_sign": {"agree": 3, "disagree": 0}, "on_each_pair's_order": {"agree": 3, "disagree": 0}, "mean_difference": 0.08, "mean_absolute_difference_as_percent_of_the_mean_size": 1.0, "mean_absolute_difference_in_changes_between_members_as_percent_of_their_mean_size": 16.2}}}, {"quantity": "the peak of the total cross section for ionisation by electrons, in Å²", "methods_and_checks": ["The binary-encounter-Bethe (BEB) model, on PySCF's Hartree–Fock orbitals with its threshold moved to DFT's ionisation energy, or on G₀W₀'s levels from ωB97X-D3(BJ). Both have core potentials beyond Ne. On 13 measured peak cross sections of main-group molecules (etchants, CO2 and halides of Si, Ga, Ge and Sn), BEB on Hartree–Fock's levels is off by a mean of 1.54 Å² (20.6%), and it misses the limits that were set beforehand (20% in values, 50% in their differences, and 85% of those with the right sign). On those 13, BEB on G₀W₀'s levels is off by 22.7%, and misses the limits too. On 7 more (alcohols, oxides of nitrogen and C2H2), which are too few to judge, the two are off by 12.5% and 20.6%, or 16.1% and 19.5% with a rough value for SiMe4."], "members": [{"member": "SiH3(SiMe3)", "BEB on Hartree–Fock's levels": 16.4, "BEB on G₀W₀'s levels": 18.0}, {"member": "GeH3(SiMe3)", "BEB on Hartree–Fock's levels": 16.6, "BEB on G₀W₀'s levels": 18.2}, {"member": "SnH3(SiMe3)", "BEB on Hartree–Fock's levels": 17.1, "BEB on G₀W₀'s levels": 18.8}], "agreement": {"BEB on G₀W₀'s levels against BEB on Hartree–Fock's levels": {"on_each_member's_sign": {"agree": 3, "disagree": 0}, "on_each_pair's_order": {"agree": 3, "disagree": 0}, "mean_difference": 1.63, "mean_absolute_difference_as_percent_of_the_mean_size": 9.8, "mean_absolute_difference_in_changes_between_members_as_percent_of_their_mean_size": 14.3}}}, {"quantity": "the mean static electronic polarisability, in Å³", "methods_and_checks": ["ωB97M-V without its VV10 term, in PySCF, with all electrons in x2c-TZVPPall and diffuse functions. The polarisability is the electronic part alone, from the dipole in small static fields. The check that follows covers only the members that are marked as within it. On 16 measured polarisabilities (of hydrides, halides, three metallocenes and OsO4), ωB97M-V is off by a mean of 0.31 Å³ (3.6%), which passes the limit of 6% that was set beforehand, as do its trends."], "members": [{"member": "SiH3(SiMe3)", "ωB97M-V": 14.5}, {"member": "GeH3(SiMe3)", "ωB97M-V": 15.1}, {"member": "SnH3(SiMe3)", "ωB97M-V": 16.6}]}]}